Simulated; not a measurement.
{"formula": "C10H4I2O3", "space_group": "P-1", "property": "effective masses", "method": {"name": "r²SCAN+rVV10 without spin–orbit coupling or phonons, as the bare bands' conductivity masses, averaged over each edge's carriers at 300 K", "program": "The DFT code and BoltzTraP2 26.3.1", "known_error": "We have no test on crystals of molecules, whose masses depend strongly on the functional, and whose real carriers often hop as small polarons."}, "notes": ["A carrier's mass is the harmonic mean over directions.", "The distance to the next band is the least at one k-point, among the states within 0.1 eV of the edge.", "Spin–orbit coupling on its heavy atoms can change the masses markedly.", "Values are capped at 50 mₑ. A heavier mass is only rough, and the interpolation's noise can make it far too light.", "Coordinates of k are in the reciprocal axes of the conventional cell.", "The remaining notes are on the crystal's structure and ground state.", "In a crystal of molecules, the gap in r²SCAN+rVV10 was typically 35 to 45% narrower than by G₀W₀ in our tests."], "caution": "Some of these results are doubtful; see the notes after them.", "values": {"electron_mass_mₑ": 2.7, "electron_masses_by_direction_mₑ": {"at 17° from [10−1]": 1.2, "at 10° from a": 4.1, "normal to the ac plane": "over 50"}, "electron_density_of_states_mass_mₑ": 4.8, "effective_density_of_conduction_states_at_300_K_per_cm3": 2.6e+20, "conduction_bottom_at": "near k = (0.52, 0.33, −0.01)", "distance_to_the_next_conduction_band_eV": 0.1, "hole_mass_mₑ": 2.7, "hole_masses_by_direction_mₑ": {"at 19° from [1−1−1]": 1.7, "at 18° from a": 2.9, "at 19° from the normal to the ab plane": 6.4}, "hole_density_of_states_mass_mₑ": 4.7, "effective_density_of_valence_states_at_300_K_per_cm3": 2.6e+20, "valence_top_at": "near k = (−0.06, 0.4, 0.19)", "distance_to_the_next_valence_band_eV": 0.08}, "structure": {"cell": {"a": 7.116, "b": 8.68, "c": 9.678, "alpha": 64.24, "beta": 76.49, "gamma": 69.02}, "sites": [["C", "2i", 0.0087, 0.2919, 0.3738], ["C", "2i", 0.0175, 0.5374, 0.7315], ["C", "2i", 0.1032, 0.4966, 0.1192], ["C", "2i", 0.1575, 0.3882, 0.6941], ["C", "2i", 0.2169, 0.622, 0.4376], ["C", "2i", 0.258, 0.4416, 0.5361], ["C", "2i", 0.3091, 0.6748, 0.2869], ["C", "2i", 0.3923, 0.3121, 0.4826], ["C", "2i", 0.4417, 0.5449, 0.2344], ["C", "2i", 0.4806, 0.3643, 0.3328], ["H", "2i", 0.1116, 0.1765, 0.3512], ["H", "2i", 0.0855, 0.6396, 0.0477], ["H", "2i", 0.4218, 0.1732, 0.5612], ["H", "2i", 0.4839, 0.4158, 0.8818], ["O", "2i", 0.0852, 0.7535, 0.4847], ["O", "2i", 0.1894, 0.2309, 0.784], ["O", "2i", 0.2151, 0.3799, 0.0745], ["I", "2i", 0.2537, 0.9435, 0.1416], ["I", "2i", 0.3311, 0.8324, 0.7495]], "relaxed_in": "r²SCAN+rVV10", "starting_structure": "a measured one from the Crystallography Open Database"}, "ground_state": {"method": "r²SCAN+rVV10", "program": "dft", "energy_above_hull_meV_per_atom": 328, "magnetic_order": "none"}, "notes_on_the_results": {"notes": ["Electrons, whose edge lies at a point near k = (0.52, 0.33, −0.01): 1.17 mₑ at 17° from [10−1], 4.08 at 10° from a and 96 normal to the ac plane, with a harmonic mean of 2.69. Their density-of-states mass, with all bands and valleys, is 4.75 mₑ. At the edge's own wavevector, the next band lies 0.36 eV higher. Among the states within 0.1 eV of the edge, that vertical distance falls to about 0.10 eV.", "HSE06 puts the conduction bottom at zone-boundary point k = (0.5, 0.5, 0), so the electrons' masses may differ from these."]}, "run_times": {"this_property": ["r²SCAN+rVV10 single point with band energies, 6 runs (38 atoms, 24 k-points): from 16 s (bands at 2 k-points) to 90 s (bands at 320 k-points) on 16 vCPUs (Intel Xeon), summing to 4.6 min.", "BoltzTraP2, band interpolation and Boltzmann transport (38 atoms, 8 bands, 598 irreducible k-points): 6 s on 4 vCPUs (AMD EPYC).", "Together these used 74 vCPU-minutes."]}}